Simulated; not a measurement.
{"formula": "Cu5Sb2", "space_group": "Ibam", "property": "optical response and colour of a metal", "method": {"name": "r²SCAN", "program": "dft", "known_error": "In our tests on 21 metals, its reflectance near 633 nm missed the measured one by 4 percentage points in the median, but by 19 to 28 in copper, TiN and AuAl₂, and in an earlier test by 38 in VN."}, "notes": ["The spectrum is that of independent particles, without local fields or spin–orbit coupling. The free electrons' damping isn't calculated, but taken as 0.1 eV. The transitions between bands are smeared by 0.1 eV, and their lifetimes, which would smooth peaks and dips, are left out.", "A reflectance is a flat surface's at normal incidence, and the colour is that of its mirror reflection in daylight. They and ε are means over polarisations. The film is free-standing and has that mean ε, and the sunlight is AM1.5G. The sphere is far smaller than the wavelength, and a value for a range is a mean over photon energy. The dip is the lowest clear local minimum from 390 to 750 nm, and its place is only rough.", "r²SCAN puts the filled d bands of Cu too high, so any transitions from them begin too low, in a true metal by some tenths of an eV.", "The lowest plasmon is taken as the first energy at which ε₁ rises through zero with an ε₂ under 2, or under 5 if that zero is sharp. The strongest peak of energy loss can lie far higher. Over 8 eV ε₁ often grazes zero, so the plasmon can be many eV wide, and another zero could have counted. Its energy hasn't been tested against measurement."], "values": {"unscreened_plasma_energy_of_free_electrons_eV": 5.03, "least_unscreened_plasma_energy_over_polarisations_eV": 4.9, "polarisation_of_plasmon_and_onset": "none, as they are those of the mean ε", "lowest_plasmon_eV": 14.88, "interband_onset_eV": null, "reflectance_percent": {"450 nm": 63, "550 nm": 60, "633 nm": 57, "650 nm": 57}, "permittivity_at_633_nm": {"ε1": 1.3, "ε2": 26}, "dip_in_reflectance": {"wavelength_nm": 720, "reflectance_percent": 54}, "interband_ε2": {"0.5 eV": 73, "0.75 eV": 41, "1 eV": 31, "1.25 eV": 31, "1.5 eV": 22, "2 eV": 25, "3 eV": 15, "5 eV": 7.1}, "colour_CIELAB": {"L*": 82, "a*": -2, "b*": -3, "C*": 3}, "sunlight_absorbed_by_an_opaque_piece_percent": 36, "daylight_through_a_10_nm_film_percent": 16, "width_of_hyperbolic_range_eV": 0.0, "absorption_of_a_small_sphere_in_water_um2_per_um3": {"400 to 700 nm": 12, "700 to 1350 nm": 5.3}, "mean_interband_ε2_from_800_to_2500_nm": 36}, "structure": {"cell": {"a": 6.376, "b": 11.618, "c": 5.766}, "sites": [["Cu", "4a", 0, 0, 0.25], ["Cu", "8g", 0, 0.227, 0.25], ["Cu", "8j", 0.2246, 0.3738, 0], ["Sb", "8j", 0.2071, 0.6116, 0]], "relaxed_in": "r²SCAN", "starting_structure": "a guess, made by putting other elements into another crystal's structure, and relaxing or resizing it with learned potentials"}, "ground_state": {"method": "r²SCAN", "program": "dft", "energy_above_hull_meV_per_atom": 94, "magnetic_order": "none"}, "notes_on_the_results": {"notes": ["The free electrons' plasma energy is 5.03 eV (5.3 along a, 4.9 along b and 4.9 along c). The mean ε₁ first rises through zero at 1.67 eV, but with an ε₂ of 22 that is too damped to count as a plasmon. The lowest zero that is sharp, or has little loss, is the plasmon at 14.88 eV.", "Up to 8 eV, the mean ε₂ of the transitions between bands has a local peak of 27 at 2.3 eV. It is already over 1 at 0.3 eV, the lowest energy that is looked at, so no onset is given. A clear window, in which it stays under 1 just above the plasmon, is looked for only where the plasmon lies under 5 eV.", "At 633 nm, by axis, ε is −7.4 + 27i along a, 3.9 + 24i along b and 7.5 + 26i along c. Depending on the polarisation, it reflects 64% along a, 54% along b and 54% along c, a contrast of 10 points.", "The absorption of a small sphere of it in water has no strong, clear peak between 0.5 and 5 eV, but rises to 73 μm² per μm³ by 5 eV. The sphere's plasmon needs ε₁ near −3.5 and a small ε₂.", "From 1.55 eV to 2.31 eV, ε₁ is negative for one polarisation and positive for another. But to count as hyperbolic it has to be larger in size than ε₂ in both, and no such range is 0.05 eV wide. Within that stretch it comes nearest at 1.98 eV, where ε is −7.6 + 27i along a, 3.8 + 24i along b and 7.3 + 26i along c."]}, "run_times": {"this_property": ["r²SCAN single point with independent-particle optics (14 atoms, 300 k-points, 150-point k-mesh for the optics, 192 bands, k·p interpolation between the k-points): 3.2 min on 4 vCPUs (Intel Xeon)."]}}